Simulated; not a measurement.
{"formula": "LiErO2", "space_group": "P2_1/c", "property": "infrared spectrum", "method": {"name": "r²SCAN, from the harmonic vibrations at Γ and the Born charges", "program": "our DFT code", "known_error": "In our tests of r²SCAN on 200 measured infrared and Raman lines of 41 crystals, half of the frequencies were within 1.6% and nine in ten within 7%, soft ones worst, but no intensity was compared with a measurement; none of those tests used our PAW files with 4f in the core."}, "notes": ["By symmetry, the optical modes are 12Ag + 12Bg, seen in Raman spectra alone; and 11Au + 10Bu, seen in infrared spectra alone.", "Only a few kinds of bond are examined in naming a mode's motion, so it may also stretch others.", "The lines are at their harmonic, transverse frequencies. Stability away from Γ wasn't calculated. Intensities are areas, averaged over directions and for a mole of the formula as it's written. A relative one has the largest as 100, and is null where symmetry forbids the line. Brackets give the direction of the field that is absorbed. Only the main shares of the kinetic energy are given.", "The remaining notes are on the crystal's structure and ground state.", "A real form can lie above another if it is made at high pressure or temperature. DFT can also misrank two forms, as r²SCAN puts rutile above anatase, and hcp Co above bcc.", "Er is calculated as trivalent, with its 4f electrons held in the core, so their moment and levels are left out. Its PAW file is pslibrary's, regenerated with an added f projector that was set by agreement with VASP.", "The gap in r²SCAN is usually too narrow, but the 4f levels that are left out, above all Pr's and Tb's, can really lie inside a wide gap, and make the real one narrower still."], "caution": "The crystal's structure or ground state is in some doubt; see the notes after the results.", "structure": {"cell": {"a": 6.078, "b": 6.09, "c": 6.158, "beta": 119.01}, "sites": [["Li", "4e", 0.2115, 0.1543, 0.4395], ["Er", "4e", 0.2653, 0.6302, 0.5198], ["O", "4e", 0.0453, 0.6091, 0.7361], ["O", "4e", 0.4906, 0.1692, 0.1596]], "relaxed_in": "r²SCAN", "starting_structure": "a measured one from the Crystallography Open Database"}, "values": {"infrared_active_lines": 21, "strongest_line_cm-1": 285, "its_intensity_km_per_mol": 604, "total_intensity_km_per_mol": 2801, "highest_polar_longitudinal_frequency_cm-1": 707, "lines": [{"frequency_cm-1": 89, "symmetry": "Ag", "relative_intensity": null, "raman_active": true, "kinetic_energy": "Er 80%"}, {"frequency_cm-1": 92, "symmetry": "Au (∥ b)", "relative_intensity": 0, "raman_active": false, "kinetic_energy": "Er 84%"}, {"frequency_cm-1": 112, "symmetry": "Ag", "relative_intensity": null, "raman_active": true, "kinetic_energy": "Er 85%"}, {"frequency_cm-1": 116, "symmetry": "Bg", "relative_intensity": null, "raman_active": true, "kinetic_energy": "Er 86%"}, {"frequency_cm-1": 119, "symmetry": "Bu (⊥ b)", "relative_intensity": 8, "raman_active": false, "kinetic_energy": "Er 61%, Li 33%"}, {"frequency_cm-1": 143, "symmetry": "Bg", "relative_intensity": null, "raman_active": true, "kinetic_energy": "Er 87%"}, {"frequency_cm-1": 152, "symmetry": "Ag", "relative_intensity": null, "raman_active": true, "kinetic_energy": "Er 79%, O 15%"}, {"frequency_cm-1": 152, "symmetry": "Bg", "relative_intensity": null, "raman_active": true, "kinetic_energy": "Er 57%, Li 31%"}, {"frequency_cm-1": 169, "symmetry": "Au (∥ b)", "relative_intensity": 1, "raman_active": false, "kinetic_energy": "Er 77%"}, {"frequency_cm-1": 187, "symmetry": "Ag", "relative_intensity": null, "raman_active": true, "kinetic_energy": "Li 79%"}, {"frequency_cm-1": 201, "symmetry": "Bu (⊥ b)", "relative_intensity": 17, "raman_active": false, "kinetic_energy": "Li 65%, Er 33%"}, {"frequency_cm-1": 213, "symmetry": "Bg", "relative_intensity": null, "raman_active": true, "kinetic_energy": "Er 51%, Li 34%, O 16%"}, {"frequency_cm-1": 216, "symmetry": "Au (∥ b)", "relative_intensity": 1, "raman_active": false, "kinetic_energy": "Li 51%, O 39%"}, {"frequency_cm-1": 237, "symmetry": "Au (∥ b)", "relative_intensity": 0, "raman_active": false, "kinetic_energy": "O 68%, Er 20%"}, {"frequency_cm-1": 250, "symmetry": "Ag", "relative_intensity": null, "raman_active": true, "kinetic_energy": "O 76%, Er 21%"}, {"frequency_cm-1": 271, "symmetry": "Ag", "relative_intensity": null, "raman_active": true, "kinetic_energy": "O 86%"}, {"frequency_cm-1": 280, "symmetry": "Bg", "relative_intensity": null, "raman_active": true, "kinetic_energy": "O 84%"}, {"frequency_cm-1": 285, "symmetry": "Bu (⊥ b)", "relative_intensity": 100, "raman_active": false, "kinetic_energy": "O 82%, Er 16%"}, {"frequency_cm-1": 300, "symmetry": "Au (∥ b)", "relative_intensity": 56, "raman_active": false, "kinetic_energy": "O 77%, Er 18%"}, {"frequency_cm-1": 302, "symmetry": "Bu (⊥ b)", "relative_intensity": 65, "raman_active": false, "kinetic_energy": "O 77%, Er 17%"}, {"frequency_cm-1": 344, "symmetry": "Ag", "relative_intensity": null, "raman_active": true, "kinetic_energy": "O 85%"}, {"frequency_cm-1": 346, "symmetry": "Bu (⊥ b)", "relative_intensity": 1, "raman_active": false, "kinetic_energy": "O 94%"}, {"frequency_cm-1": 365, "symmetry": "Au (∥ b)", "relative_intensity": 0, "raman_active": false, "kinetic_energy": "O 74%, Li 24%"}, {"frequency_cm-1": 370, "symmetry": "Bg", "relative_intensity": null, "raman_active": true, "kinetic_energy": "Li 62%, O 33%"}, {"frequency_cm-1": 380, "symmetry": "Au (∥ b)", "relative_intensity": 0, "raman_active": false, "kinetic_energy": "Li 52%, O 43%", "motion": "stretches Li–O"}, {"frequency_cm-1": 382, "symmetry": "Bg", "relative_intensity": null, "raman_active": true, "kinetic_energy": "O 98%"}, {"frequency_cm-1": 382, "symmetry": "Bu (⊥ b)", "relative_intensity": 2, "raman_active": false, "kinetic_energy": "Li 69%, O 26%", "motion": "stretches Li–O"}, {"frequency_cm-1": 401, "symmetry": "Ag", "relative_intensity": null, "raman_active": true, "kinetic_energy": "Li 52%, O 46%", "motion": "stretches Li–O"}, {"frequency_cm-1": 412, "symmetry": "Ag", "relative_intensity": null, "raman_active": true, "kinetic_energy": "O 72%, Li 25%"}, {"frequency_cm-1": 425, "symmetry": "Bu (⊥ b)", "relative_intensity": 45, "raman_active": false, "kinetic_energy": "O 87%"}, {"frequency_cm-1": 435, "symmetry": "Au (∥ b)", "relative_intensity": 33, "raman_active": false, "kinetic_energy": "O 78%, Li 21%"}, {"frequency_cm-1": 438, "symmetry": "Bg", "relative_intensity": null, "raman_active": true, "kinetic_energy": "O 75%, Li 24%", "motion": "stretches Li–O"}, {"frequency_cm-1": 453, "symmetry": "Au (∥ b)", "relative_intensity": 30, "raman_active": false, "kinetic_energy": "O 85%"}, {"frequency_cm-1": 457, "symmetry": "Bu (⊥ b)", "relative_intensity": 35, "raman_active": false, "kinetic_energy": "O 87%"}, {"frequency_cm-1": 475, "symmetry": "Ag", "relative_intensity": null, "raman_active": true, "kinetic_energy": "O 89%"}, {"frequency_cm-1": 478, "symmetry": "Bg", "relative_intensity": null, "raman_active": true, "kinetic_energy": "O 74%, Li 25%"}, {"frequency_cm-1": 489, "symmetry": "Bg", "relative_intensity": null, "raman_active": true, "kinetic_energy": "O 87%"}, {"frequency_cm-1": 513, "symmetry": "Au (∥ b)", "relative_intensity": 35, "raman_active": false, "kinetic_energy": "O 80%, Li 18%"}, {"frequency_cm-1": 534, "symmetry": "Ag", "relative_intensity": null, "raman_active": true, "kinetic_energy": "O 82%, Li 17%"}, {"frequency_cm-1": 540, "symmetry": "Bu (⊥ b)", "relative_intensity": 25, "raman_active": false, "kinetic_energy": "Li 91%", "motion": "stretches Li–O"}, {"frequency_cm-1": 546, "symmetry": "Bg", "relative_intensity": null, "raman_active": true, "kinetic_energy": "Li 78%, O 21%", "motion": "stretches Li–O"}, {"frequency_cm-1": 554, "symmetry": "Ag", "relative_intensity": null, "raman_active": true, "kinetic_energy": "Li 76%, O 22%", "motion": "stretches Li–O"}, {"frequency_cm-1": 559, "symmetry": "Au (∥ b)", "relative_intensity": 3, "raman_active": false, "kinetic_energy": "Li 73%, O 26%", "motion": "stretches Li–O"}, {"frequency_cm-1": 647, "symmetry": "Bu (⊥ b)", "relative_intensity": 4, "raman_active": false, "kinetic_energy": "O 98%"}, {"frequency_cm-1": 656, "symmetry": "Bg", "relative_intensity": null, "raman_active": true, "kinetic_energy": "O 93%"}]}, "ground_state": {"method": "r²SCAN", "program": "our DFT code", "energy_above_hull_meV_per_atom": 13, "magnetic_order_without_4f_moments": "none"}, "notes_on_the_results": {"notes": ["The Born charges, as means over directions and each element's atoms, are 1.03 for Li, 3.61 for Er and −2.32 for O. A line's dipole needn't follow from the mean Born charges, since their principal values run from −3.23 to −1.49 for O.", "The remaining notes are on the crystal's structure and ground state.", "The crystal lies 13 meV per atom above another structure of this formula, one built by analogy with a form of LiDyO₂, in space group Pnma."]}, "run_times": {"this_property": ["Our DFT code, r²SCAN DFPT Γ-point phonons, permittivity and Born charges with their ground state (16 atoms, 48 k-points, 4×4×4 k-mesh for the field's response in a reduced basis, 128-point k-mesh for the sum of the electric susceptibility): 1.9 min on 16 vCPUs (AMD EPYC)."]}}